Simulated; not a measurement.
{"formula": "Ba2RuRhSi2", "space_group": "P-4m2", "property": "plasma frequency and Fermi velocity", "method": {"name": "r²SCAN+rVV10", "program": "The DFT code and BoltzTraP2 26.3.1", "known_error": "In our tests on 28 metals, its plasma frequencies missed the measured ones by 13% in the median and were mostly too high, most of all in the magnets Fe and FeSn, at 1.7 and 2.6 times the measured."}, "notes": ["BoltzTraP2 interpolated the bands from 126 irreducible k-points. The sums over the Fermi surface are at 300 K, without spin–orbit coupling. The plasma frequency is Drude's, unscreened. All electrons are taken to have one mean free path λ, which isn't calculated. Correlations that make electrons heavier are left out.", "These are the figures of the magnetic order that is given, and can change much with that order.", "The remaining notes are on the crystal's structure and ground state.", "r²SCAN+rVV10 can give a metal moments that are too large, or that the real one lacks, and can choose the wrong order."], "structure": {"cell": {"a": 4.195, "c": 9.493}, "sites": [["Ba", "2g", 0, 0.5, 0.2907], ["Ru", "1a", 0, 0, 0], ["Rh", "1b", 0.5, 0.5, 0], ["Si", "2g", 0, 0.5, 0.8842]], "relaxed_in": "r²SCAN+rVV10", "starting_structure": "a calculated one from the Open Quantum Materials Database"}, "values": {"plasma_frequency_eV": 2.47, "rms_fermi_velocity_1e5_m_per_s": 3.79, "resistivity_times_mean_free_path_1e-16_ohm_m2": 31.9, "lowest_plasma_frequency_eV": 2.31, "highest_plasma_frequency_eV": 2.54, "resistivity_times_mean_free_path_along_best_axis_1e-16_ohm_m2": 30.4, "resistivity_times_mean_free_path_along_worst_axis_1e-16_ohm_m2": 35.6, "spin_polarisation_of_current_percent": 57}, "ground_state": {"method": "r²SCAN+rVV10", "program": "dft", "energy_above_hull_meV_per_atom": 0, "magnetic_order": "ferromagnetic", "kind_of_order_is_decided_in_this_method": false}, "notes_on_the_results": {"notes": ["The plasma frequency is 2.54 eV in the ab plane and 2.31 along c, with a root mean square of 2.47.", "The resistivity times λ is 30.4 × 10⁻¹⁶ Ω m² in the ab plane and 35.6 along c, with a harmonic mean of 31.9.", "The mean plasma frequency is 2.19 eV for the majority spin and 1.14 eV for the minority spin, which add in squares. In these sums the two spins have 0.33 and 0.12 states per eV and atom, with root-mean-square velocities of 3.95 and 3.33 × 10⁵ m/s. With one relaxation time, the current's spin polarisation is 57%, in favour of the majority spin."]}, "run_times": {"this_property": ["r²SCAN+rVV10 single point with band energies, 3 runs (6 atoms, 576 k-points, spin-polarised): from 11 s (bands at 126 k-points) to 30 s (bands at 320 k-points) on 16 vCPUs (AMD EPYC), summing to 55 s.", "BoltzTraP2, band interpolation and Boltzmann transport, 2 runs (6 atoms, 9 bands): 3 s (56 irreducible k-points) and 3 s (126 irreducible k-points) on 4 vCPUs (Intel Xeon).", "Together these used 15 vCPU-minutes."]}}